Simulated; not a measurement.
{"formula": "La2Al4O9", "space_group": "Pbam", "property": "band gap", "method": {"name": "HSE06, without phonons or spin–orbit coupling, but for the values that name the coupling", "program": "dft"}, "notes": ["HSE06's band edges were sought on its k-mesh, at points where the ground state's bands lie at or near their edges, and where its own levels pointed to a narrower gap. So a place that symmetry doesn't fix is usually taken from those bands, and is only rough.", "Coordinates of k are in the reciprocal axes of the conventional cell."], "structure": {"cell": {"a": 7.639, "b": 8.395, "c": 5.666}, "sites": [["La", "4g", 0.1489, 0.325, 0], ["Al", "4e", 0, 0, 0.2588], ["Al", "4h", 0.1425, 0.6612, 0.5], ["O", "2d", 0, 0.5, 0.5], ["O", "4g", 0.1533, 0.0514, 0], ["O", "4h", 0.1479, 0.0727, 0.5], ["O", "8i", 0.103, 0.782, 0.2499]], "relaxed_in": "r²SCAN", "starting_structure": "a calculated one from the Materials Project"}, "values": {"band_gap_eV": 5.3, "gap_type": "indirect", "valence_top_at": "near k = (0.39, 0.32, 0)", "conduction_bottom_at": "Γ", "least_direct_gap_eV": 5.35, "least_direct_gap_at": "Γ", "band_gap_with_spin_orbit_eV": 5.3}, "ground_state": {"method": "r²SCAN", "program": "dft", "energy_above_hull_meV_per_atom": 115, "band_gap_eV": 4.32, "magnetic_order": "none"}, "notes_on_the_results": {"notes": ["Spin–orbit coupling doesn't change the gap in r²SCAN on this structure, and so is taken not to change HSE06's."], "on_the_method": {"known_error": "In our tests on crystals other than halides to which it gave 4 to 6 eV, HSE06 missed 14 measured band gaps by 0.4 eV on average, nearly always too narrow, and 28 edges of absorption by as much, either way."}}, "run_times": {"this_property": ["HSE06 single point with band energies (30 atoms, 16 k-points, bands at 3 k-points): 24 s on 16 vCPUs (AMD EPYC).", "r²SCAN+SOC single point with band energies (30 atoms, 24 k-points, with a search for the band edges over many further k-points): 27 s on 16 vCPUs (AMD EPYC).", "Together these used 14 vCPU-minutes.", "Of these, the runs added for a study of the band edges with spin–orbit coupling (methods run: r²SCAN+SOC) used 7.2 vCPU-minutes.", "A calculation may also rest on runs that weren't added for it."]}}